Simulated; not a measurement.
{"formula": "Cd3SiO5", "space_group": "P4/nmm", "property": "point defect", "of": {"defect": "P on Si's site"}, "method": {"name": "DD-RSH-CAM supercell at one k-point, with the atoms held where r²SCAN left them after a search in PBEsol, and corrected for its size", "program": "VASP 6.6.1, with our DFT code for the band gap and the permittivities, and pydefect 0.10.1 for the correction", "known_error": "Seventeen donors' levels were 0.19 eV from measured ones on average, but the six deeper than 0.1 eV were 0.4 off and the worst 1.7."}, "notes": ["Charges from +1 to −1 were calculated, in a supercell of 72 atoms whose images lie 10.0 Å apart. There, at one mean-value k-point, away from Γ, VASP relaxed ten defect structures with PBEsol, and then, with r²SCAN, the best at each charge that the defect held. A relaxation stops, often at its first step in the second functional, once it is predicted to gain under 4 meV more in the first or 8 meV in the second, and that gain is counted. One that runs out of steps may have up to 50 meV left. The size correction (after Kumagai and Oba) uses a static permittivity of 9.4 to 19.2 by axis.", "Only the nearest neighbours are listed, so longer bonds may be left out.", "The remaining notes are on the crystal's structure and ground state.", "The gap of an oxide of Zn, Cd, In or tetravalent Sn in r²SCAN is often half the real one."], "caution": "Some of these results are doubtful; see the notes after them.", "values": {"host_band_gap_eV": 3.73, "stable_charges": [1, 0], "transition_levels": [{"charges": "+1/0", "above_valence_band_eV": 3.71, "below_conduction_band_eV": 0.02, "kind": "shallow donor"}]}, "structure": {"origin_choice": 2, "cell": {"a": 6.827, "c": 4.997}, "sites": [["Cd", "2c", 0.25, 0.25, 0.4647], ["Cd", "4d", 0, 0, 0], ["Si", "2b", 0.75, 0.25, 0.5], ["O", "2c", 0.25, 0.25, 0.8938], ["O", "8i", 0.25, 0.5607, 0.3008]], "relaxed_in": "r²SCAN", "starting_structure": "a calculated one from the Materials Project"}, "ground_state": {"method": "r²SCAN", "program": "our DFT code", "energy_above_hull_meV_per_atom": 1, "magnetic_order": "none"}, "notes_on_the_results": {"notes": ["VASP then ran DD-RSH-CAM on two of the defect's structures and on the perfect cell, with the atoms held. Those are the states that were stable in r²SCAN or might become so, and the hybrid hasn't tested any other charge. The valence-band top is the perfect cell's highest level, moved by r²SCAN's step from its k-point to the true top, and the gap of 3.7 eV is DD-RSH-CAM's by our DFT code. DD-RSH-CAM's share of exact exchange falls from 100% at short range to 25% at long range, which is the inverse of the crystal's electronic permittivity, and is half way between at 0.3 Å.", "As the Fermi level rises through the gap, the defect's charge goes from +1 to 0. (+1/0) is shallow: no deeper state of its electron was found, and a hydrogen-like model with a calculated band mass of 0.28 free-electron masses binds it by roughly 0.017 eV. No negative state was found to be stable in the gap.", "Counting from the valence-band top, the study from r²SCAN's energies, in HSE06's gap of 2.5 eV, has (+1/0) shallow, about 0.017 eV from the conduction-band bottom by a hydrogen-like model.", "At a charge of +1, it has 4 O at 1.54 Å, where Si had 4 O at 1.63 Å.", "In DD-RSH-CAM some of the charge is in a band at a charge of 0, so that state is left out.", "At a charge of +1, DD-RSH-CAM leaves a force of 0.7 eV/Å, net of any in the perfect cell, on an atom, so that state might gain up to some tenths of an eV by relaxing.", "At a charge of −1 the extra electrons spread widely from each of the search's usual starting structures that settled in PBEsol, whose conduction band lies too low. So three distorted starting structures were relaxed again at a k-point where that band lies 1.10 eV higher. The lowest structure that kept those electrons localised was relaxed in r²SCAN at the usual k-point, and kept them there too.", "These further numbers aren't settled. A state at a charge of 0 isn't counted, since some of the charge is in a band. If it is counted, then by DD-RSH-CAM's own states, at +1 and 0, (+1/0) lies 0.14 eV inside the conduction band. The energy of so spread an electron depends on the cell. At its one k-point, the perfect crystal's lowest empty level lies 0.75 eV above the conduction-band bottom, and the electron gains up to 0.45 eV by exchange with itself.", "A shallow level's depth isn't the hybrid's own, since the model takes its mass and permittivity from the study in r²SCAN. In our tests on nine oxides of Zn, Cd or main-group metals, DD-RSH-CAM's gap was always wider than the measured one, by 0.7 eV on average. So this gap may be too wide, and levels may lie nearer one edge or both than is given."]}, "run_times": {"this_property": ["Our DFT code, r²SCAN DFPT permittivity and Born charges with their ground state (18 atoms, 72 k-points, further k-points of its own for the field's response): 41 s on 16 vCPUs (AMD EPYC).", "Our DFT code, RPA@r²SCAN dielectric matrix at one q-point with its ground state (18 atoms, 2 k-points, 972 empty bands, 150 eV screening cutoff): 26 s on 16 vCPUs (Intel Xeon).", "Our DFT code, DD-RSH-CAM single point (18 atoms, 54 k-points): 29 s on 16 vCPUs (AMD EPYC).", "Our DFT code, DD-RSH-CAM's screened stand-in single point with band energies (18 atoms, 54 k-points, bands at 1 k-point): 41 s on 16 vCPUs (AMD EPYC).", "Our DFT code, r²SCAN single point (18 atoms, 48 k-points): 8 s on 4 vCPUs (Intel Xeon 6975P-C).", "Our DFT code, HSE06 single point with band energies (18 atoms, 54 k-points, bands at 1 k-point): 34 s on 16 vCPUs (AMD EPYC).", "Our DFT code, r²SCAN single point with band energies (18 atoms, 108 k-points, bands at 4 k-points): 18 s on 4 vCPUs (AMD EPYC).", "Our DFT code, r²SCAN DFPT Γ-point phonons, permittivity and Born charges with their ground state (18 atoms, 72 k-points, further k-points of its own for the field's response): 83 s on 16 vCPUs (AMD EPYC).", "pydefect, finite-size charge corrections, 11 runs: 2 to 3 s each on 4 vCPUs, summing to 28 s.", "Its runs, timed or not, include those on the perfect crystal, and the semilocal search for the defect's structures."]}}